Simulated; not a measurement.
{"formula": "Ga2Te3", "space_group": "Imm2", "property": "lattice thermal conductivity", "of": {"temperature_K": 600}, "method": {"name": "the phonons' Boltzmann equation with three-phonon, four-phonon and isotope scattering, and wave-like tunnelling between branches, on forces from r²SCAN+rVV10", "program": "The DFT code, phono3py 4.13 and FourPhonon 1.3, with our own scripts for the force constants", "known_error": "In our test of r²SCAN near 300 K on 44 crystals that are bonded in three dimensions, it lay typically 13% above single crystals' measured values and 50% above polycrystals', and one in ten was off by a factor of 2."}, "notes": ["The conductivity is a mean over directions, for the perfect lattice as it is at 0 K, whether or not that survives to this temperature.", "The force constants were fitted to the forces in 218 randomly displaced supercells, with Born charges found by perturbation theory with r²SCAN.", "The strongest bonds set the cubic forces' share, which says little of a loosely held atom.", "The carriers' medians are weighted by the heat that each mode carries, and that of the free path needn't be the product of the other two. These medians follow whichever modes still carry the heat, so more scattering can raise them.", "The carriers' speed along a direction is only its part that way, and the figures that name no direction are of the mean.", "Branches are counted from the lowest at each wavevector.", "The phonons' mesh has 2,470 wavevectors, and a listed mode's share of the heat is that of all its equivalent wavevectors together. The modes nearest Γ also stand for the longer waves that the mesh misses, so their shares, and those of the lowest frequencies, depend on the mesh. The four-phonon rates are sampled at random, so the lifetime and share of a mode that is scattered mostly that way can be far off.", "Tunnelling between branches is in the conductivity, and is left out of the shares of the heat and of the medians.", "An element's sites are numbered in the order in which the structure lists them.", "Wavevectors q are in the reciprocal axes of the conventional cell.", "The values leave out spin–orbit coupling.", "The remaining notes are on the crystal's structure and ground state.", "Without spin–orbit coupling, a narrow gap in r²SCAN+rVV10 of a compound of Sb, Te, Hg or Tl can be too wide as well as too narrow."], "structure": {"cell": {"a": 4.155, "b": 12.533, "c": 6.013}, "sites": [["Ga", "4d", 0, 0.1613, 0], ["Te", "2a", 0, 0, 0.2603], ["Te", "4d", 0, 0.3439, 0.2208]], "relaxed_in": "r²SCAN+rVV10", "starting_structure": "a calculated one from the Materials Project"}, "values": {"conductivity_W_per_m_K": 1.8, "conductivity_by_axis_W_per_m_K": {"a": 2.9, "b": 1.4, "c": 1.2}, "isotopically_pure_conductivity_W_per_m_K": 1.8, "conductivity_in_100_nm_grains_W_per_m_K": 1.5, "conductivity_by_axis_within_one_100_nm_grain_W_per_m_K": {"a": 2.4, "b": 1.1, "c": 0.95}, "frequency_below_which_heat_is_carried_in_100_nm_grains_cm-1": {"50%": 42, "90%": 77}, "percent_of_heat_by_the_lowest_three_branches_in_100_nm_grains": 65, "lattice_thermal_diffusivity_mm2_per_s": 1.4, "isochoric_heat_capacity_MJ_per_m3_K": 1.31, "heat_carriers": {"median_free_path_nm": 12, "median_speed_km_per_s": 1.5, "median_lifetime_ps": 8.2, "percent_of_heat_capacity_that_carries_half_the_heat": 3.7}, "heat_carriers_along_the_best_direction": {"median_speed_km_per_s": 1.4, "median_lifetime_ps": 6.2, "percent_of_heat_capacity_that_carries_half_the_heat": 3.3}, "heat_carriers_along_the_worst_direction": {"median_speed_km_per_s": 1.0, "median_lifetime_ps": 11, "percent_of_heat_capacity_that_carries_half_the_heat": 0.92}, "frequency_below_which_heat_is_carried_cm-1": {"50%": 38, "90%": 74}, "percent_of_heat_by_frequency_cm-1": {"0 to 20": 20, "20 to 30": 15, "30 to 40": 18, "40 to 50": 16, "50 to 60": 10, "60 to 70": 8, "70 to 80": 6, "80 to 90": 3, "over 90": 4}, "percent_of_heat_by_branch": {"1": 28, "2": 24, "3": 18, "4": 10, "5": 7, "6": 7, "7 to 15": 6}, "modes_that_carry_the_most_heat": [{"branch": 3, "at": "q = (0, 0, 1/13)", "equivalent_wavevectors": 2, "frequency_cm-1": 12, "speed_km_per_s": 2.7, "lifetime_ps": 74, "percent_of_heat": 1.1}, {"branch": 3, "at": "q = (1/19, 1/5, 0)", "equivalent_wavevectors": 4, "frequency_cm-1": 19, "speed_km_per_s": 2.8, "lifetime_ps": 33, "percent_of_heat": 1.1}, {"branch": 1, "at": "q = (1/19, 1/5, 1/13)", "equivalent_wavevectors": 8, "frequency_cm-1": 12, "speed_km_per_s": 1.7, "lifetime_ps": 46, "percent_of_heat": 1.0}, {"branch": 3, "at": "q = (1/19, 0, 0)", "equivalent_wavevectors": 2, "frequency_cm-1": 15, "speed_km_per_s": 3.5, "lifetime_ps": 37, "percent_of_heat": 0.9}, {"branch": 3, "at": "q = (1/19, 1/5, 1/13)", "equivalent_wavevectors": 8, "frequency_cm-1": 24, "speed_km_per_s": 2.8, "lifetime_ps": 15, "percent_of_heat": 0.9}, {"branch": 3, "at": "q = (0, 1/5, 0)", "equivalent_wavevectors": 2, "frequency_cm-1": 17, "speed_km_per_s": 3.2, "lifetime_ps": 30, "percent_of_heat": 0.9}, {"branch": 3, "at": "q = (1/19, 0, 1/13)", "equivalent_wavevectors": 4, "frequency_cm-1": 21, "speed_km_per_s": 3.3, "lifetime_ps": 20, "percent_of_heat": 0.8}, {"branch": 2, "at": "q = (1/19, 1/5, 1/13)", "equivalent_wavevectors": 8, "frequency_cm-1": 18, "speed_km_per_s": 2.3, "lifetime_ps": 22, "percent_of_heat": 0.8}], "heat_capacity_weighted_anharmonic_linewidth_percent_of_frequency": 2.8, "cubic_forces_at_classical_thermal_displacements_percent_of_harmonic": 27, "four_phonon_percent_of_heat_carrying_phonons_scattering": 22, "tunnelling_percent_of_conductivity": 4}, "ground_state": {"method": "r²SCAN+rVV10", "program": "dft", "energy_above_hull_meV_per_atom": 11, "magnetic_order": "none"}, "notes_on_the_results": {"notes": ["The conductivity would be 37% higher without four-phonon scattering, and 4% lower in the relaxation-time approximation.", "Our own correction for the longest sound waves, which phono3py's mesh samples poorly, gives 6% of the conductivity.", "The grains' walls are taken to scatter every phonon. The conductivity in grains includes 0.07 W/(m K) of tunnelling, which was calculated again with the walls' scattering added to the modes' widths. The values by axis within one grain include tunnelling.", "Tunnelling isn't calculated again for the mean values without four-phonon scattering and with one isotope of each element, but is held at 0.07 W/(m K).", "By the fitted force constants, the lowest optical mode at Γ is 33 cm⁻¹, moving the atoms mostly along a, with 92% of its kinetic energy on Te (76% on Te1 and 16% on Te2); and the lowest mode of the waves that double the cell, at q = (0, 1/2, 1/2), is 25 cm⁻¹, moving the atoms mostly along a, with 95% of its kinetic energy on Te (88% on Te1). Under 40 cm⁻¹ the fit can be off by tens of cm⁻¹, and can hide a weak instability. A mode can be low because its atoms are heavy, so these shares needn't show which atom is held most loosely.", "A separate calculation of its harmonic spectrum, by frozen waves, found no imaginary mode at its own wavevectors.", "The remaining notes are on the crystal's structure and ground state.", "The crystal lies 11 meV per atom above another structure of this formula, one from the Materials Project in space group Cc."]}, "run_times": {"this_property": ["Drawing of randomly displaced supercells: 1 s on 4 vCPUs (Intel Xeon).", "r²SCAN+rVV10 single point, 130 runs: from 8 s (30 atoms, 2×2×2 k-mesh) to 20 s (30 atoms, 18 k-points) on 16 vCPUs (AMD EPYC), summing to 28 min.", "r²SCAN+rVV10 single point, 92 runs: from 14 s (25 atoms, 2×2×2 k-mesh) to 30 s (25 atoms, 9 k-points) on 4 vCPUs (AMD EPYC), summing to 33 min.", "r²SCAN DFPT permittivity and Born charges with their ground state (5 atoms, 243 k-points, further k-points of its own for the field's response): 45 s on 16 vCPUs (AMD EPYC).", "phono3py and FourPhonon, phonon Boltzmann transport with three-phonon scattering and randomly sampled four-phonon processes, after a fit of force constants to given forces (5 atoms, 2,470 three-phonon q-points): 4.4 min on 16 vCPUs (AMD EPYC).", "Together these used 11 vCPU-hours."]}}